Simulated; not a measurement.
{"formula": "Y6Mg23As", "space_group": "Fm-3m", "property": "electric field gradients and quadrupole couplings", "method": {"name": "r²SCAN", "program": "dft", "known_error": "In our tests on 74 crystals, 83 quadrupole couplings of various elements lay typically 10% from the measured ones, and within 25% four times in five, though small ones can be far off."}, "notes": ["The gradients are for atoms at rest. Vzz is the tensor's principal value of largest size. A coupling is the size of eQVzz/h, for the isotope's tabulated quadrupole moment Q (Stone, IAEA, INDC(NDS)-0833, 2021). A site's number counts its element's sites in the structure's order."], "caution": "Some of these results are doubtful; see the notes after them.", "structure": {"cell": {"a": 14.283}, "sites": [["Y", "24e", 0.2996, 0, 0], ["Mg", "4a", 0, 0, 0], ["Mg", "24d", 0, 0.25, 0.25], ["Mg", "32f", 0.1211, 0.1211, 0.1211], ["Mg", "32f", 0.3304, 0.3304, 0.3304], ["As", "4b", 0.5, 0.5, 0.5]], "relaxed_in": "r²SCAN", "starting_structure": "a guess, made by putting other elements into another crystal's structure, and relaxing or resizing it with learned potentials"}, "values": {"sites": {"Y": {"Vzz_1e21_V_per_m2": -0.08, "asymmetry": 0.0}, "Mg1": {"Vzz_1e21_V_per_m2": 0.0}, "Mg2": {"Vzz_1e21_V_per_m2": -0.63, "asymmetry": 0.35, "Vzz_axis": "along ⟨110⟩", "isotope": "25Mg", "quadrupole_coupling_size_MHz": 3.04, "highest_NQR_line_MHz": 0.891}, "Mg3": {"Vzz_1e21_V_per_m2": 0.0}, "Mg4": {"Vzz_1e21_V_per_m2": 0.22, "asymmetry": 0.0, "Vzz_axis": "along ⟨111⟩", "isotope": "25Mg", "quadrupole_coupling_size_MHz": 1.07, "highest_NQR_line_MHz": 0.322}, "As": {"Vzz_1e21_V_per_m2": 0.0}}}, "ground_state": {"method": "r²SCAN", "program": "dft", "energy_above_hull_meV_per_atom": 0, "magnetic_order": "none"}, "notes_on_the_results": {"notes": ["At Mg3, Vzz is under 0.005 in size, and is counted as zero.", "At Y, a coarser mesh of k-points may change the gradient by up to a quarter, or by 0.04 × 10²¹ V/m² where it is small."]}, "run_times": {"this_property": ["r²SCAN single point with electric field gradients (30 atoms, 5×5×5 k-mesh): 18 s on 16 vCPUs (Intel Xeon).", "r²SCAN single point with electric field gradients (30 atoms, 4×4×4 k-mesh): 37 s on 4 vCPUs (Intel Xeon).", "Together these used 7.3 vCPU-minutes."]}}